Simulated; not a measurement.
{"formula": "Ba3Sc2WO9", "space_group": "P-3m1", "property": "electronic permittivity and Born charges", "method": {"name": "HSE06 perturbation theory, with the ions held, on the structure from r²SCAN", "program": "dft", "known_error": "In our tests of HSE06 on 19 crystals without moments, the electronic permittivity was typically 2% from the measured one, and at worst 35% too low."}, "notes": ["The indices and the reflectance, at normal incidence, hold well below the gap and above the vibrations, and the polarisability is by Clausius and Mossotti's relation. A single permittivity is a mean over directions, and the single index and the reflectance follow from the mean electronic permittivity. The principal indices are listed lowest first, and the birefringence is their spread.", "Tensors have x along a and y in the plane of a and b, and a Born tensor is that of the atom at its site's listed position, with a row for each direction of the field. An element's sites are numbered in the structure's order.", "The structure's stability wasn't tested in HSE06.", "The values leave out spin–orbit coupling.", "The remaining notes are on the crystal's structure and ground state.", "The gap in r²SCAN is typically 20 to 30% too narrow, by our tests."], "structure": {"cell": {"a": 5.823, "c": 7.149}, "sites": [["Ba", "1a", 0, 0, 0], ["Ba", "2d", "1/3", "2/3", 0.3243], ["Sc", "2d", "1/3", "2/3", 0.8431], ["W", "1b", 0, 0, 0.5], ["O", "3e", 0.5, 0, 0], ["O", "6i", 0.157, 0.843, 0.6546]], "relaxed_in": "r²SCAN", "starting_structure": "a calculated one, made by putting other elements into a structure from the Materials Project or the Crystallography Open Database and relaxing it with the learned potential PET-OMat"}, "values": {"electronic_permittivity": 4.29, "refractive_index": 2.07, "principal_refractive_indices": [2.063, 2.075, 2.075], "birefringence": 0.012, "reflectance_below_the_gap": 0.122, "electronic_polarisability_Å3_per_formula_unit": 26.2, "electronic_permittivity_tensor": [[4.31, 0, 0], [0, 4.31, 0], [0, 0, 4.26]], "born_charges_e": [{"site": "Ba1", "mean": 2.75, "tensor": [[2.56, 0, 0], [0, 2.56, 0], [0, 0, 3.11]]}, {"site": "Ba2", "mean": 2.75, "tensor": [[2.84, 0, 0], [0, 2.84, 0], [0, 0, 2.59]]}, {"site": "Sc", "mean": 4.47, "tensor": [[4.53, 0, 0], [0, 4.53, 0], [0, 0, 4.35]]}, {"site": "W", "mean": 7.47, "tensor": [[7.54, 0, 0], [0, 7.54, 0], [0, 0, 7.32]]}, {"site": "O1", "mean": -2.75, "tensor": [[-2.15, 0, 0], [0, -3.43, -0.74], [0, -0.75, -2.68]]}, {"site": "O2", "mean": -2.73, "tensor": [[-3.2, 0.79, -1.15], [0.79, -2.29, 0.67], [-1.1, 0.64, -2.71]]}]}, "ground_state": {"method": "r²SCAN", "program": "dft", "energy_above_hull_meV_per_atom": 0, "magnetic_order": "none"}, "run_times": {"this_property": ["HSE06 single point (15 atoms, 18 k-points): 5 s on 16 vCPUs (AMD EPYC).", "HSE06 DFPT permittivity and Born charges with their ground state (15 atoms, 18 k-points, further k-points of its own for the field's response): 68 s on 16 vCPUs (AMD EPYC).", "Together these used 19 vCPU-minutes."]}}